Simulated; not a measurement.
{"formula": "Cs4AgAuSb2", "space_group": "C2/m", "property": "refractive index and optical absorption", "method": {"name": "r²SCAN+rVV10 by independent particles, moved to HSE06's gap, without excitons, local fields, phonons or spin–orbit coupling", "program": "dft", "known_error": "In our tests on 54 crystals with direct gaps over 1.2 eV, it missed the refractive index measured below the gap by 3% on average, while Abbe numbers were about a quarter too high, and absorption near the edge was often only half the measured."}, "notes": ["If p, d or f levels of Au and Sb form a band edge, spin–orbit coupling mixes them, which can brighten a weak or forbidden transition, though not one that parity forbids, and can shrink the spread between polarisations.", "The onsets share the error of HSE06's gap. In our tests on 80 compounds of Cu or Ag, HSE06 missed the measured gap by 0.35 eV on average, and was usually too narrow.", "The remaining notes are on the crystal's structure and ground state.", "The gap in r²SCAN+rVV10 is typically 20 to 30% too narrow, by our tests."], "caution": "Some of these results are doubtful; see the notes after them.", "values": {"refractive_index_at_long_wavelengths": 2.63, "electronic_permittivity": 6.94, "refractive_index_at_589_nm": 3.64, "refractive_index_at_589_nm_by_polarisation": {"along b": 2.74, "at 40° from c": 3.7, "at 40° from a": 4.3}, "birefringence_at_long_wavelengths": 0.495, "birefringence_at_589_nm": 1.56, "abbe_number": null, "onset_of_direct_absorption_at_1_per_μm_eV": 1.87, "onset_above_band_gap_eV": 0.2, "onset_of_direct_absorption_at_10_per_μm_eV": 2.13, "direct_absorption_at_589_nm_per_μm": 6.0, "efficiency_of_an_ideal_solar_cell_0.5_μm_thick_by_direct_absorption_percent": 22.9}, "structure": {"cell": {"a": 8.208, "b": 11.53, "c": 6.857, "beta": 89.72}, "sites": [["Cs", "8j", 0.1644, 0.3318, 0.2533], ["Ag", "2a", 0, 0, 0], ["Au", "2c", 0, 0, 0.5], ["Sb", "4i", 0.2493, 0, 0.2505]], "relaxed_in": "r²SCAN+rVV10", "starting_structure": "a calculated one from the Open Quantum Materials Database"}, "ground_state": {"method": "r²SCAN+rVV10", "program": "dft", "energy_above_hull_meV_per_atom": 1, "magnetic_order": "none"}, "notes_on_the_results": {"notes": ["Every transition is moved up by 0.32 eV, which makes the least direct gap 1.76 eV, as in HSE06. The band gap in HSE06 is 1.67 eV, and without phonons nothing is absorbed between the two.", "The transition across r²SCAN+rVV10's least direct gap, at Γ, is weak: its Kane energy 2|p|²/m is 0.50 eV, as a mean over polarisations. The first transition at that point whose mean Kane energy is 1 eV or more lies 1.04 eV higher.", "Some polarisation reaches 1 per μm at 1.79 eV, and at 2.09 eV all of them do, a spread of 0.30 eV. The first polarisation lies along b and the last at 6° from c, 90° apart.", "Up to 9 eV, the mean ε₂, smoothed by 0.1 eV, has a peak of 12 at 3.0 eV.", "Light of 589 nm lies above the direct gap, so the index there is the real part of a complex one, which we haven't tested and which can change fast with the wavelength. The mean index rises by 0.3023 from 656 to 486 nm, for an Abbe number of 8.8, which doesn't count, since the crystal absorbs at or near those wavelengths.", "Sunlight (AM1.5G) offers 23.5 mA/cm² above the band gap of 1.67 eV, of which a film 500 nm thick on a mirror, with no reflection at its front, absorbs 18.3 by direct transitions. With only the radiative loss of a perfect absorber with that gap, a film's efficiency would be 22.9%."]}, "run_times": {"this_property": ["HSE06 single point with band energies (8 atoms, 60 k-points, bands at 7 k-points): 46 s on 16 vCPUs (Intel Xeon).", "r²SCAN+rVV10 single point with independent-particle optics (8 atoms, 60 k-points, 30-point k-mesh for the optics, 107 bands, k·p interpolation between the k-points): 2.3 min on 4 vCPUs (Intel Xeon).", "r²SCAN+rVV10 single point with independent-particle optics (8 atoms, 60 k-points, 1 k-point for the optics, 15 empty bands): 72 s on 4 vCPUs (Intel Xeon).", "Together these used 26 vCPU-minutes."]}}